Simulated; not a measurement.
{"formula": "GaIrS", "space_group": "Pmn2_1", "property": "electronic permittivity and Born charges", "method": {"name": "HSE06 perturbation theory, with the ions held, on the structure from r²SCAN", "program": "dft", "known_error": "In our tests of HSE06 on 19 crystals without moments, the electronic permittivity was typically 2% from the measured one, and at worst 35% too low."}, "notes": ["The indices and the reflectance, at normal incidence, hold well below the gap and above the vibrations, and the polarisability is by Clausius and Mossotti's relation. A single permittivity is a mean over directions, and the single index and the reflectance follow from the mean electronic permittivity. The principal indices are listed lowest first, and the birefringence is their spread.", "Tensors have x along a and y in the plane of a and b, and a Born tensor is that of the atom at its site's listed position, with a row for each direction of the field.", "The structure's stability wasn't tested in HSE06.", "The values leave out spin–orbit coupling.", "The remaining notes are on the crystal's structure and ground state.", "With spin–orbit coupling a gap in r²SCAN is usually too narrow, so it needn't be nearer the real one than the gap without."], "caution": "Some of these results are doubtful; see the notes after them.", "values": {"electronic_permittivity": 14.8, "refractive_index": 3.84, "principal_refractive_indices": [3.686, 3.821, 4.012], "birefringence": 0.326, "reflectance_below_the_gap": 0.345, "electronic_polarisability_Å3_per_formula_unit": 9.58, "electronic_permittivity_tensor": [[13.6, 0, 0], [0, 14.6, 0], [0, 0, 16.1]], "born_charges_e": [{"site": "Ga", "mean": 2.87, "tensor": [[2.2, 0, 0], [0, 3.39, 0.24], [0, 0.25, 3.02]]}, {"site": "Ir", "mean": -3.48, "tensor": [[-3.91, 0, 0], [0, -3.52, 0.09], [0, 1.02, -3.0]]}, {"site": "S", "mean": 0.61, "tensor": [[1.71, 0, 0], [0, 0.14, 0.31], [0, -0.19, -0.02]]}]}, "structure": {"cell": {"a": 2.924, "b": 5.437, "c": 6.151}, "sites": [["Ga", "2a", 0, 0.0778, 0], ["Ir", "2a", 0, 0.2789, 0.3561], ["S", "2a", 0, 0.4225, 0.7376]], "relaxed_in": "r²SCAN", "starting_structure": "a calculated one from the Alexandria database"}, "ground_state": {"method": "r²SCAN", "program": "dft", "energy_above_hull_meV_per_atom": 64, "magnetic_order": "none"}, "notes_on_the_results": {"notes": ["Where the gap without exact exchange is narrow or closed, as it is here, HSE06's electronic permittivity can be far off.", "The remaining notes are on the crystal's structure and ground state.", "At its size, the gap in r²SCAN is typically 20 to 40% too narrow, by our tests, and can be under half the real one."]}, "run_times": {"this_property": ["HSE06 single point (6 atoms, 84 k-points): 12 s on 16 vCPUs (AMD EPYC).", "HSE06 DFPT permittivity and Born charges with their ground state (6 atoms, 84 k-points, further k-points of its own for the field's response): 91 s on 16 vCPUs (Intel Xeon).", "Together these used 27 vCPU-minutes."]}}